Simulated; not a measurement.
{"formula": "BaZrN2", "space_group": "P4/nmm", "property": "band gap under pressure", "method": {"name": "r²SCAN, from cells of slightly less and more volume with the shape and atoms relaxed, at 0 K", "program": "dft", "known_error": "In our tests of r²SCAN on nine mostly stiff crystals without moments, the gap's dE/d ln V was on average 1.0 eV from the measured one and its dE/dP 7 meV per GPa, though a soft crystal's error per GPa can be many times that."}, "notes": ["The remaining notes are on the crystal's structure and ground state.", "The gap in r²SCAN is typically 20 to 30% too narrow, by our tests."], "caution": "The crystal's structure or ground state is in some doubt; see the notes after the results.", "values": {"gap_slope_with_pressure_meV_per_GPa": -12.6, "gap_slope_with_log_volume_eV": 1.33, "least_direct_gap_slope_with_log_volume_eV": 1.32, "hydrostatic_bulk_modulus_GPa": 106}, "structure": {"origin_choice": 2, "cell": {"a": 4.17, "c": 8.401}, "sites": [["Ba", "2c", 0.25, 0.25, 0.3481], ["Zr", "2c", 0.25, 0.25, 0.9124], ["N", "2a", 0.75, 0.25, 0], ["N", "2c", 0.25, 0.25, 0.6754]], "relaxed_in": "r²SCAN", "starting_structure": "a calculated one from the Materials Project"}, "ground_state": {"method": "r²SCAN", "program": "dft", "energy_above_hull_meV_per_atom": 0, "band_gap_eV": 1.47, "magnetic_order": "none"}, "notes_on_the_results": {"notes": ["With 2% less and more volume (steps of 0.02 in ln V), and the shape and atoms relaxed, the pressure changes by +2.21 and −2.02 GPa, which is a bulk modulus of 106 GPa. Each 1% of volume changes a by 0.25% and c by 0.51%.", "The r²SCAN gap changes by −28 meV when squeezed and by +25 meV when stretched, so dE/d ln V is 1.33 eV and dE/dP is −12.6 meV per GPa.", "The gap stays direct, so the least direct gap has nearly the same slope.", "The remaining notes are on the crystal's structure and ground state.", "Learned potentials relaxed some other structures of this formula and put them higher, and DFT didn't calculate them, so one may still be lower."]}, "run_times": {"this_property": ["r²SCAN relaxation in a fixed cell, 7 runs (8 atoms, 294 k-points): from 13 s (3 steps) to 34 s (6 steps) on 4 vCPUs (AMD EPYC), summing to 2.6 min.", "r²SCAN single point with band energies, 3 runs (8 atoms, 64 k-points, bands at 25 k-points): 4 to 5 s each on 4 vCPUs (AMD EPYC), summing to 14 s.", "Together these used 11 vCPU-minutes."]}}